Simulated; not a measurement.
{"formula": "La5Pd2Al", "space_group": "I4/mcm", "property": "electric field gradients and quadrupole couplings", "method": {"name": "r²SCAN", "program": "our DFT code", "known_error": "In our tests on 74 crystals, 83 quadrupole couplings of various elements lay typically 10% from the measured ones, and within 25% four times in five, though small ones can be far off."}, "notes": ["The gradients are for atoms at rest. Vzz is the tensor's principal value of largest size. A coupling is the size of eQVzz/h, for the isotope's tabulated quadrupole moment Q (Stone, IAEA, INDC(NDS)-0833, 2021). A site's number counts its element's sites in the structure's order.", "The gradient at Pd is what is left of large parts that cancel. In our repeats of gradients over 0.3 × 10²¹ V/m² that passed our other checks, our DFT code's and VASP's sizes differed by over a quarter at 3 of 36 sites of Pd and 12 of 55 of Pt."], "caution": "Some of these results are doubtful; see the notes after them.", "values": {"sites": {"La1": {"Vzz_1e21_V_per_m2": -3.94, "asymmetry": 0.0, "isotope": "139La", "quadrupole_coupling_size_MHz": 19.6, "highest_NQR_line_MHz": 4.2}, "La2": {"Vzz_1e21_V_per_m2": -7.25, "asymmetry": 0.98, "isotope": "139La", "quadrupole_coupling_size_MHz": 36.1, "highest_NQR_line_MHz": 6.94}, "Pd": {"Vzz_1e21_V_per_m2": -5.93, "asymmetry": 0.06, "isotope": "105Pd", "quadrupole_coupling_size_MHz": 94.6, "highest_NQR_line_MHz": 28.4}, "Al": {"Vzz_1e21_V_per_m2": -0.27, "asymmetry": 0.0, "Vzz_axis": "along c (towards a neighbouring La)", "isotope": "27Al", "quadrupole_coupling_size_MHz": 0.969, "highest_NQR_line_MHz": 0.291}}}, "structure": {"cell": {"a": 8.2, "c": 13.81}, "sites": [["La", "4c", 0, 0, 0], ["La", "16l", 0.1615, 0.6615, 0.1437], ["Pd", "8h", 0.3701, 0.8701, 0], ["Al", "4a", 0, 0, 0.25]], "relaxed_in": "r²SCAN", "starting_structure": "a calculated one from the Alexandria database"}, "ground_state": {"method": "r²SCAN", "program": "our DFT code", "energy_above_hull_meV_per_atom": 34, "magnetic_order": "none"}, "notes_on_the_results": {"notes": ["By Löwdin's projections, Al's p orbital along the axis of Vzz holds 0.82 electrons, and the two across it 0.80 each on average. These counts move charge from anions to cations, so they compare only between sites with like neighbours, and to about 0.03 electron. In our tests an imbalance of under 0.2 electron followed the gradient poorly.", "At La1, La2 and Pd, a coarser mesh of k-points may change the gradient by up to a quarter, or by 0.04 × 10²¹ V/m² where it is small.", "Where the asymmetry is near 1, Vzz's sign and axis say little."]}, "run_times": {"this_property": ["Our DFT code, r²SCAN single point with electric field gradients (16 atoms, 432 k-points): 17 s on 16 vCPUs (AMD EPYC).", "Our DFT code, r²SCAN single point with electric field gradients (16 atoms, 200 k-points): 29 s on 4 vCPUs (AMD EPYC).", "Our DFT code, r²SCAN single point (16 atoms, 200 k-points): 47 s on 4 vCPUs (AMD EPYC).", "Together these used 9.6 vCPU-minutes."]}}